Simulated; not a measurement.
{"formula": "Ni5Cu6Zn", "space_group": "Cmmm", "property": "optical response and colour of a metal", "method": {"name": "r²SCAN", "program": "dft", "known_error": "In our tests on 21 metals, its reflectance near 633 nm missed the measured one by 4 percentage points in the median, but by 19 to 28 in copper, TiN and AuAl₂, and in an earlier test by 38 in VN."}, "notes": ["The spectrum is that of independent particles, without local fields or spin–orbit coupling. The free electrons' damping isn't calculated, but taken as 0.1 eV. The transitions between bands are smeared by 0.1 eV, and their lifetimes, which would smooth peaks and dips, are left out.", "A reflectance is a flat surface's at normal incidence, and the colour is that of its mirror reflection in daylight. They and ε are means over polarisations. The film is free-standing and has that mean ε, and the sunlight is AM1.5G. The sphere is far smaller than the wavelength, and a value for a range is a mean over photon energy.", "r²SCAN puts the filled d bands of Cu too high, so any transitions from them begin too low, in a true metal by some tenths of an eV.", "The lowest plasmon is taken as the first energy at which ε₁ rises through zero with an ε₂ under 2, or under 5 if that zero is sharp. The strongest peak of energy loss can lie far higher. Over 8 eV ε₁ often grazes zero, so the plasmon can be many eV wide, and another zero could have counted. Its energy hasn't been tested against measurement."], "caution": "The crystal's structure or ground state is in some doubt; see the notes after the results.", "values": {"unscreened_plasma_energy_of_free_electrons_eV": 4.71, "least_unscreened_plasma_energy_over_polarisations_eV": 4.58, "polarisation_of_plasmon_and_onset": "none, as they are those of the mean ε", "lowest_plasmon_eV": 13.27, "interband_onset_eV": null, "reflectance_percent": {"450 nm": 56, "550 nm": 61, "633 nm": 64, "650 nm": 65}, "permittivity_at_633_nm": {"ε1": -9.7, "ε2": 18}, "interband_ε2": {"0.5 eV": 76, "0.75 eV": 64, "1 eV": 47, "1.25 eV": 35, "1.5 eV": 25, "2 eV": 17, "3 eV": 10, "5 eV": 7.2}, "plasmonic_quality_−ε1/ε2_at_633_nm": 0.54, "colour_CIELAB": {"L*": 82, "a*": 1, "b*": 4, "C*": 5}, "sunlight_absorbed_by_an_opaque_piece_percent": 33, "daylight_through_a_10_nm_film_percent": 27, "width_of_hyperbolic_range_eV": 0.0, "absorption_of_a_small_sphere_in_water_um2_per_um3": {"400 to 700 nm": 19, "700 to 1350 nm": 4.2}, "mean_interband_ε2_from_800_to_2500_nm": 48}, "structure": {"cell": {"a": 3.971, "b": 11.913, "c": 5.631}, "sites": [["Ni", "2a", 0, 0, 0], ["Ni", "4i", 0, 0.3338, 0], ["Ni", "4j", 0, 0.3332, 0.5], ["Cu", "4l", 0, 0.5, 0.2451], ["Cu", "8n", 0, 0.1684, 0.2474], ["Zn", "2d", 0, 0, 0.5]], "relaxed_in": "r²SCAN", "starting_structure": "a calculated one from the Alexandria database"}, "ground_state": {"method": "r²SCAN", "program": "dft", "energy_above_hull_meV_per_atom": 88, "magnetic_order": "none"}, "notes_on_the_results": {"notes": ["The free electrons' plasma energy is 4.71 eV (4.9 along a, 4.6 along b and 4.6 along c). The mean ε₁ first rises through zero at 4.50 eV, but with an ε₂ of 4.7 that is too damped to count as a plasmon. With such a loss a zero counts only if its width is under a fifth of its energy, and this one's width is 1.65 eV. The lowest zero that is sharp, or has little loss, is the plasmon at 13.27 eV.", "Up to 8 eV, the mean ε₂ of the transitions between bands has a local peak of 9.1 at 5.2 eV. It is already over 1 at 0.3 eV, the lowest energy that is looked at, so no onset is given. A clear window, in which it stays under 1 just above the plasmon, is looked for only where the plasmon lies under 5 eV.", "Between 0.5 and 5 eV, a small sphere of it in water absorbs with its most prominent peak at 4.20 eV, where its cross-section for each volume is 75 μm² per μm³ and ε is −1.4 + 5.1i. The sphere's plasmon needs ε₁ near −3.5 and a small ε₂.", "The remaining notes are on the crystal's structure and ground state.", "Started from a learned potential's guess instead, DFT relaxes the crystal into another form, with space group Cmmm and 11.07 Å³ per atom, which is 32 meV per atom lower, and which the energy above the hull doesn't count."]}, "run_times": {"this_property": ["r²SCAN single point with independent-particle optics (12 atoms, 432 k-points, 216-point k-mesh for the optics, 180 bands, k·p interpolation between the k-points): 3.7 min on 4 vCPUs (Intel Xeon)."]}}